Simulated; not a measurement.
{"formula": "VSb3(PO4)4", "space_group": "Pm", "property": "Mössbauer parameters", "of": {"nucleus": "121Sb"}, "method": {"name": "r²SCAN", "program": "dft", "known_error": "In our tests its isomer shifts missed 16 measured ones by 0.5 mm/s on average, and its quadrupole couplings missed 83 measured ones of various elements, three of them Sb's, by 10% in the median."}, "notes": ["The parameters are for atoms at rest. Velocities are for the γ ray of 37.13 keV. They are calculated without the U, on the structure and in the magnetic order that r²SCAN+U gave. The coupling is eQVzz, for the ground level's tabulated quadrupole moment Q of −543 mb (Stone, IAEA, INDC(NDS)-0833, 2021). A site's number counts its element's sites in the structure's order.", "The hyperfine field rests on the calculated magnetic order, leaves out its orbital and dipolar parts, and isn't given as a value. At Sb in Pd₂MnSb it was 15% too large (Phys. Rev. C 13, OSTI 7362589).", "The isomer shift is against InSb, from the density at the nucleus by a straight line that is fitted to the measured shifts of 16 sites. In our tests that line put InSb itself at +0.47 mm/s, and not at zero. How well it ranks similar crystals hasn't been tested.", "Spin–orbit coupling is left out, which can move the gradients at and beside Sb. In our tests it moved some heavy elements' by next to nothing, and Bi's in Bi₂Se₃ by over half.", "The gradients are those of the magnetic state, whose order, uneven filling of the orbitals or slight distortion can give a site a gradient or an asymmetry that the structure's symmetry forbids.", "The remaining notes are on the crystal's structure and ground state.", "In our tests on oxides, the gap in r²SCAN with a U missed measured ones by 0.5 eV on average, and was about as often too wide as too narrow.", "r²SCAN+U can choose the wrong magnetic order, or give one to a crystal that really has none."], "caution": "The crystal's structure or ground state is in some doubt; see the notes after the results.", "structure": {"cell": {"a": 4.961, "b": 6.55, "c": 9.985, "beta": 97.23}, "sites": [["V", "1a", 0.1024, 0, -0.009], ["Sb", "1a", 0.1972, 0, 0.4343], ["Sb", "1b", 0.6884, 0.5, 0.0966], ["Sb", "1b", 0.7885, 0.5, 0.5818], ["P", "1a", 0.711, 0, 0.1677], ["P", "1a", 0.7932, 0, 0.6722], ["P", "1b", 0.1305, 0.5, 0.8889], ["P", "1b", 0.1887, 0.5, 0.3622], ["O", "1a", 0.067, 0, 0.6106], ["O", "1a", 0.4039, 0, 0.1451], ["O", "1a", 0.8074, 0, 0.3192], ["O", "1a", 0.8794, 0, 0.8243], ["O", "1b", 0.1205, 0.5, 0.7338], ["O", "1b", 0.0698, 0.5, 0.2139], ["O", "1b", 0.494, 0.5, 0.3702], ["O", "1b", 0.8269, 0.5, 0.9183], ["O", "2c", 0.0762, 0.3197, 0.4422], ["O", "2c", 0.2699, 0.3046, 0.9494], ["O", "2c", 0.6273, 0.1888, 0.6245], ["O", "2c", 0.841, 0.1775, 0.0939]], "relaxed_in": "r²SCAN+U (U = 1 eV on V)", "starting_structure": "a calculated one from the Materials Project"}, "values": {"sites": {"Sb1": {"isomer_shift_mm_per_s": -6.28, "quadrupole_coupling_mm_per_s": 15.26, "Vzz_1e21_V_per_m2": -34.8, "asymmetry": 0.22, "Vzz_axis": "at 31° to its shortest bond (to O)", "contact_hyperfine_field_T": null}, "Sb2": {"isomer_shift_mm_per_s": -7.63, "quadrupole_coupling_mm_per_s": 13.97, "Vzz_1e21_V_per_m2": -31.9, "asymmetry": 0.24, "Vzz_axis": "at 29° to its shortest bond (to O)", "contact_hyperfine_field_T": null}, "Sb3": {"isomer_shift_mm_per_s": -11.88, "quadrupole_coupling_mm_per_s": -7.3, "Vzz_1e21_V_per_m2": 16.7, "asymmetry": 0.39, "Vzz_axis": "at 85° to its shortest bond (to O)", "contact_hyperfine_field_T": null}}, "mean_isomer_shift_mm_per_s": -8.6}, "ground_state": {"method": "r²SCAN+U", "program": "dft", "energy_above_hull_meV_per_atom": 88, "magnetic_order": "ferromagnetic", "kind_of_order_is_decided_in_this_method": false}, "notes_on_the_results": {"notes": ["At Sb1 the calculation gives a contact hyperfine field of zero.", "At Sb2 the calculation gives a contact hyperfine field of −1.0 T, counted as positive along the crystal's net spin moment.", "At Sb3 the calculation gives a contact hyperfine field of −0.3 T, counted as positive along the crystal's net spin moment.", "By Löwdin's projections, Sb1's valence shell holds 1.76 s and 1.68 p electrons, of which the p orbital along the axis of Vzz holds 0.73 electrons, and the two across it 0.48 each on average; Sb2's valence shell holds 1.80 s and 1.64 p electrons, of which the p orbital along the axis of Vzz holds 0.68 electrons, and the two across it 0.48 each on average; Sb3's valence shell holds 1.93 s and 1.46 p electrons, of which the p orbital along the axis of Vzz holds 0.42 electrons, and the two across it 0.52 each on average. These counts move charge from anions to cations, so they compare only between sites with like neighbours, and to about 0.03 electron. In our tests such counts followed large changes of a gradient, but not always those of about 10%. In a few test crystals an s electron was worth about −19 mm/s of shift, and a p electron +1.", "The remaining notes are on the crystal's structure and ground state.", "The crystal's relaxation moved far from the starting structure.", "The magnetic order is undecided, since the lowest states are too close to rank with confidence.", "The electrons with a U may settle in several states, and this is the lowest that a search found in this cell."]}, "run_times": {"this_property": ["r²SCAN single point (24 atoms, 30 k-points, spin-polarised): 47 s on 4 vCPUs (AMD EPYC).", "r²SCAN single point, 2 runs (24 atoms, 120 k-points, spin-polarised): 49 to 54 s each on 16 vCPUs (AMD EPYC).", "r²SCAN single point with electric field gradients (24 atoms, 120 k-points, spin-polarised): 43 s on 16 vCPUs (AMD EPYC).", "Together these used 42 vCPU-minutes."]}}